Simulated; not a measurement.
{"formula": "PbO2", "space_group": "Pbcn", "property": "point defect", "of": {"defect": "C on O's site"}, "method": {"name": "r²SCAN supercell at one k-point, searched from several starting structures in PBEsol, corrected for its size, and set against HSE06's band edges", "program": "VASP 6.6.1, with our DFT code for the band edges and the permittivity, and pydefect 0.10.1 for the correction", "known_error": "Twenty-four acceptors' levels were 0.26 eV from measured ones on average, and mostly too deep; formation energies were 0.5 eV off for Schottky and Frenkel pairs, nearly all in halides, and a like calculation of neutral oxygen vacancies was 0.8 eV off; those tests had no host whose gap r²SCAN closes."}, "notes": ["Charges from +4 to −2 were calculated, in a supercell of 48 atoms whose images lie 9.5 Å apart. There, at one mean-value k-point, away from Γ, VASP relaxed 20 defect structures with PBEsol, and then, with r²SCAN, the best at each charge that the defect held. A relaxation stops, often at its first step in the second functional, once it is predicted to gain under 4 meV more in the first or 8 meV in the second, and that gain is counted. One that runs out of steps may have up to 50 meV left. The size correction (after Kumagai and Oba) uses a static permittivity of 18 to 23 by axis, from our DFT code's perturbation theory with r²SCAN. That functional gives this crystal next to no gap, so the permittivity is a rough one, from a coarse k-mesh that avoids the points of high symmetry, and with the response to a field in HSE06.", "Only the nearest neighbours are listed, so longer bonds may be left out.", "The values leave out spin–orbit coupling."], "caution": "Some of these results are doubtful; see the notes after them.", "values": {"stable_charges": null, "transition_levels": null, "formation_energy_with_fermi_level_at_valence_band_top_eV": null, "formation_energy_with_fermi_level_in_mid_gap_eV": null}, "structure": {"cell": {"a": 5.044, "b": 5.949, "c": 5.479}, "sites": [["Pb", "4c", 0, 0.179, 0.25], ["O", "8d", 0.2325, 0.0958, 0.5722]], "relaxed_in": "r²SCAN", "starting_structure": "a measured one from the Crystallography Open Database"}, "ground_state": {"method": "r²SCAN", "program": "our DFT code", "energy_above_hull_meV_per_atom": 0, "magnetic_order": "none"}, "notes_on_the_results": {"notes": ["The band edges are HSE06's, by our DFT code, 0.2 eV apart. Aligned by the mean electrostatic potential, HSE06's valence-band top lies 0.69 eV below r²SCAN's, and its conduction-band bottom 0.46 eV below r²SCAN's, whose bands overlap by 0.03 eV with the supercell's settings. Since its bands meet or nearly do, r²SCAN's edges needn't be the same states as HSE06's, so whatever rests on them is rough. Unless it is said below, a deep level stays put while those edges move, so its depth changes by that edge's shift.", "The defect's levels aren't settled, since at a charge of +4, +2 and 0 the whole cell rearranged. Started from the same rearrangement, the perfect supercell gains nothing that matters in PBEsol, so the rearrangement is the defect's own, and reaches too far for this cell.", "The study goes on without counting those runs of the defect, so none of the numbers below is settled. That leaves no calculated state at a charge of +2, though one there may be stable. It may lie far lower, so any formation energy below may be far too high, and any charge beyond those that were calculated is a guess. As the Fermi level rises through the gap, the defect's charge goes from +1 to 0. (+1/0) isn't settled: at a charge of +1, a further electron may well be held like the one before it, but this method can't show by how much. It isn't known whether the defect can turn negative.", "At a charge of −2, it has 1 O at 1.29 Å and 2 Pb at 2.28 to 2.41 Å, where O had 3 Pb at 2.14 to 2.24 Å (of which 1 Pb is now 2.43 Å away), and lies 0.7 Å off the site, and one O atom has moved 1.0 Å towards the defect's site.", "Formation energy, not settled: −1.26 eV or less with the Fermi level in mid-gap (−1.34 eV or less at the valence-band top and −1.26 eV or less at the conduction-band bottom), with chemical potentials, counted from the elements at 0 K, of −4.33 eV for C and −0.25 eV for O, in equilibrium with solid Pb₃O₄ from the Materials Project and solid PbCO₃ from the Materials Project. By these energies the crystal can't form from O₂ at 1000 K and 1 bar (−1.10 eV for O), so the growth that needs the least of that gas is taken, whether or not it is the best. Where the energy is below zero, the defect would form until it had moved the Fermi level.", "At a charge of +4, +2 and 0 at least one starting structure didn't settle, or rearranged the whole cell, and is left out.", "These further numbers aren't settled. States at a charge of +2 and 0 aren't counted, since the whole cell rearranged. If they are counted, then by r²SCAN's own states, at +4, +2, 0, −1 and −2, the uncounted state at a charge of +2 misses being stable by 2.14 eV, and the uncounted state at a charge of 0 misses being stable by 4.88 eV. A carrier in a wide orbital is counted from its band edge there, and moves with it from r²SCAN to HSE06. The energy of so spread an electron depends on the cell. At its one k-point, the perfect crystal's lowest empty level lies 1.24 eV above the conduction-band bottom.", "Another form of this crystal is 2 meV per atom lower, so this one may be unstable to a distortion that this supercell can't hold.", "The remaining notes are on the crystal's structure and ground state.", "The ground state's bands, in r²SCAN, touch or overlap only slightly, and that functional can close a real gap."]}, "run_times": {"this_property": ["Our DFT code, r²SCAN single point (12 atoms, 54 k-points): 4 s on 4 vCPUs (AMD EPYC 9R45).", "Our DFT code, HSE06 single point with band energies, 3 runs (12 atoms, 108 k-points, bands at 4 k-points): 75 to 94 s each on 16 vCPUs (AMD EPYC), summing to 4.3 min.", "Our DFT code, r²SCAN single point with band energies (12 atoms, 108 k-points, bands at 4 k-points): 5 s on 4 vCPUs (AMD EPYC 9R45).", "Our DFT code, r²SCAN DFPT permittivity and Born charges with their ground state, stopped by an error (12 atoms, 54 k-points): 2.1 min on 16 vCPUs (AMD EPYC).", "Our DFT code, HSE06 DFPT permittivity and Born charges with their ground state (12 atoms, 54 k-points): 6.7 min on 16 vCPUs (Intel Xeon 6975P-C).", "Our DFT code, r²SCAN DFPT Γ-point phonons with their ground state (12 atoms, 54 k-points): 12 min on 16 vCPUs (Intel Xeon).", "pydefect, finite-size charge corrections, 21 runs: 2 to 3 s each on 4 vCPUs (AMD EPYC), summing to 47 s.", "Its runs, timed or not, include those on the perfect crystal, and any on an element, but not those behind its hull of competing phases."]}}